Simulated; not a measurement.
{"formula": "Rb4Cu3HgF12", "space_group": "Im-3m", "property": "Bader charges", "method": {"name": "r²SCAN+U (U = 3 eV on Cu), with Bader's analysis of the density", "program": "our DFT code", "known_error": "In our tests on over 100 crystals, our DFT code's and VASP's mean charges of an element differed by 0.01 e in the median, and by about 0.3 e at most, in perchlorates, where our DFT code's match a calculation with all the electrons."}, "notes": ["Sites are numbered by element in the order of the structure's list, and are given only where an element's atoms differ by 0.05 e or more.", "A Bader charge is not an oxidation state: in a salt it's usually smaller, and in an alloy it also counts how the atoms share the space.", "Our own script averages the atoms' charges, and gives any maximum of the density on a bond between two like atoms of a non-metal or metalloid to those atoms.", "The values leave out spin–orbit coupling.", "The remaining notes are on the crystal's structure and ground state.", "In our tests on five chlorides and bromides, the gap in r²SCAN with a U was up to 1.5 eV too narrow. We have tested no fluoride, whose gap may be several eV too narrow.", "r²SCAN+U can choose the wrong magnetic order, or give one to a crystal that really has none."], "caution": "The crystal's structure or ground state is in some doubt; see the notes after the results.", "values": {"mean_charges_e": {"Rb": 0.91, "Cu": 1.45, "Hg": 1.35, "F": -0.78}, "charges_of_unlike_sites_e": {"F1": -0.81, "F2": -0.75}, "mean_basin_volumes_Å3": {"Rb": 22.6, "Cu": 8.7, "Hg": 16.7, "F": 13.5}}, "structure": {"cell": {"a": 8.39}, "sites": [["Rb", "8c", 0.25, 0.25, 0.25], ["Cu", "6b", 0, 0.5, 0.5], ["Hg", "2a", 0, 0, 0], ["F", "12d", 0.25, 0, 0.5], ["F", "12e", 0.2712, 0, 0]], "relaxed_in": "r²SCAN+U (U = 3 eV on Cu)", "starting_structure": "a calculated one from the Alexandria database"}, "ground_state": {"method": "r²SCAN+U", "program": "our DFT code", "energy_above_hull_meV_per_atom": 28, "magnetic_order": "ferrimagnetic", "kind_of_order_is_decided_in_this_method": false}, "notes_on_the_results": {"notes": ["The remaining notes are on the crystal's structure and ground state.", "The magnetic order is undecided, since the lowest states are too close to rank with confidence."]}, "run_times": {"this_property": ["Our DFT code, r²SCAN+U single point with Bader charges (20 atoms, 6×6×6 k-mesh, spin-polarised): 40 s on 16 vCPUs (Intel Xeon)."]}}